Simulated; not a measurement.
{"formula": "Mn2SiO4", "space_group": "Pnma", "property": "surface energy and band edges", "of": {"face": "(1 1 0)", "termination": "2 O, with SiO at 0.76 Å beneath it as cut"}, "method": {"name": "r²SCAN+U (U = 1.7 eV on Mn) on a slab, with HSE06 for the band edges that are marked so", "program": "dft", "known_error": "Magnets with a gap are untested, and on ten faces of other crystals ionisation energies were on average 0.8 eV too low in r²SCAN and 0.4 eV off in HSE06, and up to 1.7 and 1.1 too low. No slab in those tests had a U."}, "notes": ["The slab was started in the crystal's magnetic order, and no other was tried at the face.", "The band edges are the crystal's own, and leave out the face's states in the gap.", "The moments are sizes, for each element's outermost atoms, however deep those lie. Each is within a sphere whose radius is about 0.4 of its atom's shortest bond, so a change in that bond at the face changes the value by that alone.", "The cut isn't flat, but goes round some atoms.", "The cut breaks 19.9 Mn–O (2.13 to 2.25 Å) bonds per nm², for the two new faces together.", "With a U, the d or f electrons at a face may have several states, and no other was sought.", "The slab is bare and stoichiometric. A learned potential (PET-OMat) chose its cut and starting positions, from which r²SCAN+U relaxed it, with its middle held. A reconstruction may have been missed.", "The remaining notes are on the crystal's structure and ground state.", "In our tests on oxides of divalent Mn or Ni, the gap in r²SCAN with a U was mostly too narrow, by up to 1.8 eV.", "r²SCAN+U can choose the wrong magnetic order, or give one to a crystal that really has none."], "caution": "Some of these results are doubtful; see the notes after them.", "values": {"surface_energy_J_per_m2": 1.3, "ionisation_energy_eV": 6.39, "electron_affinity_eV": 3.59, "ionisation_energy_hse06_eV": 7.03, "electron_affinity_hse06_eV": 3.24, "gap_at_face_eV": 1.6, "filled_surface_states_above_valence_top_eV": 0.79, "empty_surface_states_below_conduction_bottom_eV": 0.41, "tensile_surface_stress_averaged_over_directions_N_per_m": -0.1, "outer_atoms_move_out_from_slab_middle_A": {"O": {"least": -0.6, "greatest": 0.1}}, "moment_within_spheres_of_topmost_atoms_μB": {"Mn": 3.95}, "their_moment_within_spheres_in_the_crystal_μB": {"Mn": 4.23}}, "structure": {"cell": {"a": 10.586, "b": 6.273, "c": 4.903}, "sites": [["Mn", "4a", 0, 0, 0], ["Mn", "4c", 0.219, 0.25, 0.486], ["Si", "4c", 0.4034, 0.25, 0.9269], ["O", "4c", 0.0467, 0.25, 0.7105], ["O", "4c", 0.4063, 0.25, 0.2575], ["O", "8d", 0.164, 0.5415, 0.2867]], "relaxed_in": "r²SCAN+U (U = 1.7 eV on Mn)", "starting_structure": "a measured one from the Crystallography Open Database", "slab": {"atoms": 84, "thickness_A": 16.2, "surface_cell": {"a": 4.9, "b": 12.31, "gamma": 90.0}}}, "ground_state": {"method": "r²SCAN+U", "program": "dft", "energy_above_hull_meV_per_atom": 0, "magnetic_order": "antiferromagnetic"}, "notes_on_the_results": {"notes": ["Relaxing moves Mn atoms by up to 1.5 Å, so the values are of a face that has rearranged, and may no longer end as it was cut.", "The surface energy isn't converged with thickness, or else the two slabs' spins or orbitals are in different states: a thinner slab gives 1.41 J/m².", "The gap at the face isn't converged with thickness: a thinner slab's is at most 0.86 eV.", "The surface stress isn't converged with thickness: a thinner slab gives 0.4 N/m."]}, "run_times": {"this_property": ["The learned potential PET-OMat, first guess at the structure, which DFT may not use (28 atoms): 12 s on 4 vCPUs (AMD EPYC).", "The learned potential PET-OMat, screening and relaxations of candidate slabs, 4 runs: from 88 s (at most 96 atoms, 1 face) to 5.9 min (at most 96 atoms, 9 faces) on 16 vCPUs, summing to 16 min.", "r²SCAN+U relaxation in a fixed cell (28 atoms, 12 k-points, spin-polarised, cell with vacuum, 5 steps): 4 s on one H100 GPU.", "r²SCAN+U single point, 2 runs (28 atoms, spin-polarised): 72 s (60 k-points) and 89 s (20 k-points, cell with vacuum) on 4 vCPUs (Intel Xeon).", "r²SCAN+U relaxation in a fixed cell, 4 runs (spin-polarised, cell with vacuum): from 53 s (56 atoms, 12 k-points, 5 steps) to 3.2 min (84 atoms, 10 k-points, 7 steps) on 16 vCPUs (AMD EPYC), summing to 6.5 min.", "r²SCAN+U single point, 7 runs (spin-polarised): from 14 s (28 atoms, 40 k-points) to 2.4 min (84 atoms, 18 k-points, cell with vacuum) on 16 vCPUs (AMD EPYC), summing to 7.7 min.", "r²SCAN+U single point (28 atoms, 6 k-points, spin-polarised, cell with vacuum): 44 s on 4 vCPUs (AMD EPYC).", "r²SCAN+U single point with band energies, 3 runs (spin-polarised): from 9 s (28 atoms, 30 k-points, bands at 1 k-point) to 4.5 min (84 atoms, 18 k-points, bands at 22 k-points, cell with vacuum) on 16 vCPUs (AMD EPYC), summing to 6.2 min.", "HSE06 single point with band energies (28 atoms, 30 k-points, bands at 2 k-points, spin-polarised): 89 s on 16 vCPUs (Intel Xeon).", "HSE06 single point, 2 runs (spin-polarised, cell with vacuum): 55 s (28 atoms, 6 k-points) and 6.4 min (56 atoms, 8 k-points) on 16 vCPUs (AMD EPYC).", "Together these used 12 vCPU-hours and 4 s of an H100.", "These runs were for 3 cuts of its faces together."]}}